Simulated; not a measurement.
{"material": "amorphous InGaZnO₄", "defect": "C in place of Zn", "method": "These results are calculated by density functional theory, in the hybrid HSE06 unless a key names another functional. The film is modelled by 6 periodic cells, with no surface, which were chosen from 8 for a low energy and a wide gap. First the learned potential PET-MAD-S 1.6 quenched them from the melt at about 60 K/ps, with springs to keep hot anions from pairing. r²SCAN then aged each by keeping whichever of over 100 local disturbances lowered it, and r²SCAN+rVV10 relaxed it to zero stress. Plain r²SCAN then relaxed its atoms once more. Each site is a random Zn atom of a cell. The film only relaxes about the defect, and isn't melted or annealed with it, so an impurity that was there during growth may be bonded otherwise. Our plane-wave PAW DFT code relaxed each charge at fixed volume and spin, first in r²SCAN (500 eV) from distorted starts and from the neighbouring charges' structures, and then in HSE06 (450 eV) from the best of those, at the k-point (¼, ¼, ¼), with Γ too for the band edges. Spin–orbit coupling and zero-point motion are left out. Charged cells have Kumagai and Oba's correction, and vertical levels that of Gake et al., both in our own code, with the film's dielectric constants from perturbation theory in r²SCAN, at Γ in one to three of its cells.", "known_error": "In our tests, mostly on vacancies, H and main-group guests in oxides and nitrides, a site's thermodynamic level in HSE06 moved by 0.05 eV in VASP at the same structures (root mean square), by 0.2 in a cell four times as large, and by 0.2 with 60% more starts, which moved a mean of six sites by 0.1. Most hardly moved, and a few by 1 eV or more. Those starts moved HSE06's vertical levels by 0.4 eV, and formation energies in both HSE06 and r²SCAN by 0.2, apart from two sites in Si₃N₄. Where we compared them, HSE06's gaps of such cells lay from about 1.5 eV under measured ones (SiO₂ and AlN) to about 1 over (Nb₂O₅), so whether a level near an edge is in a real film's gap isn't settled.", "check_against_measurements": "In HSE06, eleven vertical levels in amorphous oxides were 0.9 eV from measured absorption, photoemission and detrapping energies (root mean square), which misses our bar of 0.6, though an absorption also has the attraction that these leave out. The error in a change was 1.2 eV, against 2.1 for predicting none. HSE06's thermodynamic levels in two silicate glasses failed against redox potentials in melts: under 80% of pairs were in order, and changes were worse than predicting none. A melt compensates each charge and these cells don't, and the errors follow the defect's charge, by about 1 eV for each unit.", "definitions": "A level is the Fermi level at which two relaxed charges are equal in energy, whatever barrier lies between them. A vertical level keeps the atoms of its first charge, and has no attraction between electron and hole. Each method's edges are its own highest filled and lowest empty levels of the same cell with nothing added. They can be tail states, and they and the film's own traps can lie on the miscoordinated atoms that a fast quench leaves. U is the level at which a charge gains an electron less that at which it loses one. It is given only at sites where every carrier is on or beside the defect, and the spin on the C changes in both steps with no bond between anions made or broken, so its mean needn't be the difference of the mean levels. A carrier counts as spread if under about half of it lies in a sphere of 15 atoms' volume. So small a cell can't hold a shallow, hydrogen-like state. A state with no unpaired electron is spin-restricted. Each method has its own state of each charge, which is the lowest that it found, except that one with a spread carrier has to be 0.7 eV lower to count, and one with a carrier trapped elsewhere 0.5 eV. Charges that weren't tried can be lower, as the film itself can trap further carriers. A bond is any contact within 0.45 Å of the covalent radii's sum that no third atom bridges at over 80°. Formation energies have the Fermi level at the method's own valence edge, and exchange atoms with graphite and hcp Zn. They leave out what the glass itself gained, where undoing the defect shows a gain. If the C held all the change, its formal valence would be the charge plus 2. An atom's spin or share is that in its Voronoi cell.", "charges_tried": ["+2", "+1", "0", "−1"], "site": "3 of 6", "place_angstrom": [0.44, 1.03, 1.0], "bonds_of_the_Zn_that_was_there_in_r2scan": "O at 1.94, O at 1.94, O at 1.96, O at 1.99 Å", "the_host_cells_atoms_by_number_of_bonds_in_r2scan": {"Ga": {"4": 9, "5": 6}, "In": {"5": 5, "6": 10}, "O": {"3": 24, "4": 36}, "Zn": {"4": 10, "5": 5}}, "structure_before_relaxing_made_from_the_r2scan_host": {"lattice_angstrom": [[11.193, -0.262, -0.136], [-0.263, 10.803, -0.078], [-0.131, -0.079, 10.673]], "positions_angstrom": {"Ga1": [0.13, 7.38, 0.63], "Ga2": [2.57, 9.74, 6.59], "Ga3": [3.86, 1.04, 4.49], "Ga4": [5.54, 6.13, 0.78], "Ga5": [6.96, 1.76, 7.5], "Ga6": [9.32, 9.32, 11.38], "Ga7": [7.17, 3.53, 2.09], "Ga8": [4.3, 9.15, 3.38], "Ga9": [9.48, 0.46, 6.67], "Ga10": [1.56, 3.1, 3.45], "Ga11": [9.74, 8.74, 3.86], "Ga12": [3.21, 8.13, 0.65], "Ga13": [6.94, 7.1, 3.56], "Ga14": [5.36, 2.3, 10.32], "Ga15": [8.97, 8.47, 6.85], "In16": [2.09, 1.77, 6.79], "In17": [7.76, 2.2, 4.61], "In18": [4.68, 3.79, 7.03], "In19": [1.55, 6.71, 3.29], "In20": [4.29, 6.9, 5.77], "In21": [10.52, 3.91, 1.05], "In22": [4.56, 4.21, 3.6], "In23": [0.8, 10.43, 9.0], "In24": [10.08, 5.67, 8.34], "In25": [3.47, 1.12, 1.37], "In26": [7.38, 5.16, 6.05], "In27": [1.71, 4.87, 6.41], "In28": [4.36, 10.01, 8.98], "In29": [6.05, 9.75, 5.97], "In30": [10.47, 2.58, 8.89], "O31": [6.67, 5.79, 10.16], "O32": [5.87, 8.57, 9.52], "O33": [6.16, 5.68, 4.44], "O34": [0.9, 1.2, 2.87], "O35": [2.98, 0.22, 8.07], "O36": [9.38, 7.53, 10.98], "O37": [10.04, 7.03, 6.79], "O38": [8.85, 4.21, 4.88], "O39": [2.71, 8.86, 9.72], "O40": [5.22, -0.16, 4.45], "O41": [5.42, 5.82, 7.2], "O42": [2.51, 4.77, 2.8], "O43": [8.6, 4.72, 1.95], "O44": [3.66, 4.84, 5.39], "O45": [9.15, 9.92, 8.02], "O46": [8.77, 7.16, 3.83], "O47": [5.62, 4.69, 1.85], "O48": [3.22, 7.77, 4.12], "O49": [0.42, 6.83, 9.6], "O50": [-0.2, 3.56, 3.12], "O51": [3.35, 2.34, 3.22], "O52": [8.77, 1.85, 7.92], "O53": [-0.13, 6.12, 1.99], "O54": [9.45, 4.27, 9.84], "O55": [0.45, 5.91, 4.91], "O56": [8.03, 5.49, 7.95], "O57": [7.86, 10.2, 0.2], "O58": [9.86, 1.55, 5.19], "O59": [4.2, 8.91, 6.79], "O60": [9.37, 9.59, 5.44], "O61": [5.9, 2.95, 8.68], "O62": [3.92, 3.08, 0.32], "O63": [7.15, 2.77, 0.35], "O64": [11.04, 4.04, 7.35], "O65": [5.83, 8.32, 4.36], "O66": [7.58, 0.6, 5.98], "O67": [0.3, 1.29, 7.91], "O68": [6.65, 3.17, 6.26], "O69": [9.58, 9.92, 2.47], "O70": [3.78, 6.37, 0.36], "O71": [10.19, 1.86, 0.18], "O72": [6.25, 0.13, 8.1], "O73": [2.97, 10.47, 2.74], "O74": [1.63, 8.0, 1.54], "O75": [8.46, 1.89, 2.61], "O76": [1.28, 3.08, 5.32], "O77": [-0.26, 9.97, 10.75], "O78": [1.03, 9.05, 7.35], "O79": [1.89, 1.07, 10.51], "O80": [2.33, 6.77, 6.89], "O81": [4.07, 2.02, 6.03], "O82": [2.71, 3.54, 7.93], "O83": [0.37, 8.59, 4.12], "O84": [4.63, 8.82, 1.57], "O85": [7.16, 8.22, 7.02], "O86": [6.14, 2.79, 3.45], "O87": [6.78, 7.31, 1.72], "O88": [5.08, 0.62, 0.07], "O89": [1.14, 3.99, 0.0], "O90": [2.34, 0.1, 5.33], "Zn91": [9.83, 5.36, 3.58], "Zn92": [2.28, 2.82, 9.67], "Zn93": [7.39, 9.79, 8.87], "Zn94": [10.49, 3.36, 5.53], "Zn95": [2.74, 4.76, 0.84], "Zn96": [8.29, 6.26, 0.84], "Zn97": [6.44, 6.92, 8.48], "Zn98": [6.34, 9.05, 0.74], "Zn99": [7.48, 4.16, 9.4], "Zn100": [1.2, 10.24, 3.52], "Zn101": [8.39, 1.27, 0.77], "Zn102": [10.22, 1.29, 3.25], "Zn103": [0.48, 7.66, 5.94], "Zn104": [1.86, 7.53, 8.55], "C105": [0.44, 1.03, 1.0]}}, "gap_in_hse06_ev": 2.7, "gap_in_r2scan_ev": 1.5, "levels": [{"charges": "+2/+1", "above_valence_edge_in_hse06_ev": null, "below_conduction_edge_in_hse06_ev": null, "notes_on_hse06": ["Here there is no value, as a carrier is spread over the cell at charge +1."]}, {"charges": "+1/0", "above_valence_edge_in_hse06_ev": null, "below_conduction_edge_in_hse06_ev": null, "notes_on_hse06": ["Here there is no value, as a carrier is spread over the cell at charge +1."]}, {"charges": "0/−1", "above_valence_edge_in_hse06_ev": null, "below_conduction_edge_in_hse06_ev": null, "notes_on_hse06": ["Here there is no value, as a carrier is spread over the cell at charge −1."]}, {"charges": "+2/0", "above_valence_edge_in_hse06_ev": 3.07, "below_conduction_edge_in_hse06_ev": -0.37, "above_valence_edge_in_r2scan_ev": 2.12, "notes_on_hse06": ["Here it lies above the conduction edge, so charge 0 is at best metastable.", "Here a carrier lies mainly on the film's atoms beyond the defect's first neighbours at charge 0, in a trap that the film has anyway or that the defect made."]}], "states_in_hse06": [{"charge": "+2", "unpaired_electrons": 0, "lowest_of_the_charges_tried_at_fermi_levels": "throughout the gap", "formation_energy_in_r2scan_ev": -1.43, "correction_included_in_hse06_ev": 0.36, "bonds_of_the_added_C": "O at 1.32, O at 1.39, O at 1.41, O at 1.44 Å", "other_minima": [{"uncorrected_energy_over_this_in_hse06_ev": 0.14, "unpaired_electrons": 0}], "unpaired_electrons_tried_in_either_method": [0], "starts": {"HSE06": 2, "r²SCAN": 7}, "largest_force_ev_per_angstrom": 0.028, "relaxed_positions_of_atoms_that_moved_over_0.15_angstrom": {"Ga1": [0.18, 7.25, 0.7], "Ga6": [9.47, 9.55, 11.48], "Ga9": [9.5, 0.55, 6.36], "Ga10": [1.76, 3.38, 3.52], "In22": [4.71, 4.27, 3.64], "In23": [0.22, 10.39, 8.58], "In25": [3.3, 1.17, 1.36], "In30": [10.41, 2.45, 8.62], "O31": [6.82, 5.87, 10.18], "O33": [6.32, 5.61, 4.36], "O34": [1.23, 1.33, 1.35], "O35": [2.69, 0.17, 8.12], "O36": [9.58, 7.75, 11.28], "O37": [9.9, 6.88, 6.7], "O42": [2.68, 4.91, 2.88], "O43": [8.63, 4.76, 1.78], "O45": [9.33, 9.58, 8.3], "O46": [8.71, 7.34, 3.77], "O48": [3.08, 7.93, 4.24], "O49": [0.24, 6.92, 9.58], "O50": [0.04, 3.27, 2.96], "O52": [8.73, 1.56, 7.91], "O54": [9.53, 3.99, 9.79], "O55": [0.54, 5.78, 4.94], "O58": [9.77, 1.68, 4.93], "O62": [3.76, 3.02, 0.24], "O65": [5.71, 8.22, 4.5], "O67": [0.04, 1.18, 7.32], "O69": [9.85, 10.16, 2.57], "O71": [10.37, 1.61, 0.42], "O75": [8.45, 2.05, 2.47], "O77": [-0.29, 10.55, 10.67], "O78": [0.95, 8.91, 7.26], "O79": [0.78, 1.6, 9.79], "O83": [0.27, 8.46, 4.15], "O88": [4.84, 0.62, 0.01], "O89": [1.25, 4.42, 0.12], "Zn91": [9.62, 5.54, 3.45], "Zn92": [2.11, 3.19, 9.65], "Zn94": [10.56, 3.47, 5.29], "Zn95": [2.95, 4.82, 0.93], "Zn96": [8.37, 6.47, 0.87], "Zn100": [1.45, 9.79, 3.61], "Zn102": [10.23, 1.33, 3.01], "Zn103": [0.39, 7.5, 5.95], "C105": [0.38, 1.22, 0.34]}}, {"charge": "+1", "unpaired_electrons": 1, "carriers": "some spread over the cell", "bonds_of_the_added_C": "O at 1.33, O at 1.39, O at 1.41, O at 1.44 Å", "atoms_with_most_spin": [{"atom": "In23", "spin": 0.02, "from_the_added_atom_angstrom": 2.8, "bonds": "O at 2.11, O at 2.13, O at 2.16, O at 2.17, O at 2.33, O at 2.35 Å"}], "other_minima": [{"uncorrected_energy_over_this_in_hse06_ev": 0.1, "unpaired_electrons": 1}], "unpaired_electrons_tried_in_either_method": [1], "starts": {"HSE06": 3, "r²SCAN": 16}, "largest_force_ev_per_angstrom": 0.04, "relaxed_positions_of_atoms_that_moved_over_0.15_angstrom": {"Ga1": [0.18, 7.25, 0.71], "Ga6": [9.46, 9.54, 11.49], "Ga9": [9.5, 0.55, 6.36], "Ga10": [1.76, 3.38, 3.53], "In22": [4.71, 4.27, 3.64], "In23": [0.23, 10.38, 8.59], "In25": [3.3, 1.17, 1.37], "In30": [10.42, 2.45, 8.62], "O31": [6.81, 5.86, 10.18], "O33": [6.32, 5.61, 4.36], "O34": [1.23, 1.33, 1.37], "O35": [2.7, 0.17, 8.12], "O36": [9.57, 7.75, 11.29], "O37": [9.89, 6.87, 6.69], "O42": [2.68, 4.91, 2.88], "O43": [8.62, 4.77, 1.79], "O45": [9.34, 9.54, 8.33], "O46": [8.71, 7.34, 3.78], "O48": [3.08, 7.93, 4.24], "O49": [0.24, 6.92, 9.59], "O50": [0.04, 3.28, 2.97], "O52": [8.73, 1.55, 7.91], "O54": [9.53, 3.98, 9.79], "O55": [0.55, 5.77, 4.94], "O58": [9.79, 1.68, 4.93], "O62": [3.76, 3.01, 0.24], "O65": [5.71, 8.23, 4.49], "O67": [0.05, 1.17, 7.33], "O69": [9.85, 10.16, 2.59], "O71": [10.37, 1.61, 0.44], "O75": [8.45, 2.05, 2.48], "O77": [-0.29, 10.55, 10.69], "O78": [0.95, 8.91, 7.26], "O79": [0.78, 1.59, 9.81], "O80": [2.37, 6.7, 7.03], "O83": [0.26, 8.46, 4.15], "O88": [4.85, 0.62, 0.02], "O89": [1.25, 4.42, 0.13], "Zn91": [9.62, 5.54, 3.45], "Zn92": [2.1, 3.18, 9.66], "Zn94": [10.57, 3.48, 5.29], "Zn95": [2.95, 4.82, 0.93], "Zn96": [8.36, 6.46, 0.86], "Zn100": [1.45, 9.79, 3.61], "Zn102": [10.24, 1.33, 3.02], "Zn103": [0.39, 7.49, 5.96], "C105": [0.38, 1.21, 0.36]}}, {"charge": "0", "unpaired_electrons": 0, "carriers": "some trapped elsewhere in the film", "formation_energy_in_r2scan_ev": 2.8, "bonds_of_the_added_C": "O at 1.27, O at 1.28, O at 1.29 Å", "shortest_new_or_shortened_unbridged_contacts_between_the_films_cations": ["In30–Zn92 at 2.62 Å"], "trapped_pairs": [{"what": "a pair of electrons", "mainly_on": [{"atom": "In30", "share": 0.25, "from_the_added_atom_angstrom": 3.6, "bonds": "O at 2.09, O at 2.25, O at 2.27, O at 2.40, Zn at 2.62 Å"}, {"atom": "Zn92", "share": 0.14, "from_the_added_atom_angstrom": 3.4, "bonds": "O at 1.91, O at 2.02, O at 2.10, In at 2.62 Å"}, {"atom": "O67", "share": 0.11, "from_the_added_atom_angstrom": 4.6, "bonds": "Ga at 1.94, In at 2.11, In at 2.14, In at 2.40 Å"}]}], "other_minima": [{"uncorrected_energy_over_this_in_hse06_ev": 0.21, "unpaired_electrons": 0, "carriers": "some spread over the cell"}, {"uncorrected_energy_over_this_in_hse06_ev": 0.27, "unpaired_electrons": 0, "carriers": "some spread over the cell"}, {"uncorrected_energy_over_this_in_hse06_ev": 0.79, "unpaired_electrons": 2, "carriers": "some away from the defect"}], "unpaired_electrons_tried_in_either_method": [0, 2], "starts": {"HSE06": 4, "r²SCAN": 18}, "largest_force_ev_per_angstrom": 0.036, "relaxed_positions_of_atoms_that_moved_over_0.15_angstrom": {"Ga1": [0.13, 7.67, 0.54], "Ga6": [9.43, 9.47, 11.35], "Ga9": [9.55, 0.46, 6.5], "Ga10": [1.7, 3.45, 3.51], "In21": [10.67, 4.16, 1.03], "In23": [0.23, 10.35, 8.75], "In30": [10.64, 2.45, 8.72], "O34": [0.78, 0.82, 2.48], "O35": [2.77, 0.22, 8.2], "O39": [2.84, 8.74, 9.7], "O42": [2.66, 4.95, 2.9], "O50": [-0.01, 3.37, 2.89], "O53": [-0.19, 6.33, 2.02], "O54": [9.51, 4.07, 9.86], "O58": [9.8, 1.58, 4.99], "O62": [3.77, 2.99, 0.18], "O65": [5.77, 8.26, 4.49], "O67": [0.15, 1.0, 7.33], "O69": [9.42, 9.95, 2.47], "O71": [10.64, 1.0, 0.63], "O77": [-0.13, 9.54, 10.6], "O79": [1.51, 1.02, 11.13], "O89": [1.33, 4.28, 0.29], "Zn91": [9.78, 5.51, 3.59], "Zn92": [1.92, 3.03, 9.66], "Zn95": [3.01, 4.78, 0.94], "Zn100": [1.35, 10.06, 3.52], "Zn101": [8.0, 1.11, 0.94], "Zn102": [10.2, 1.29, 3.08], "C105": [0.61, 1.05, 1.22]}}, {"charge": "−1", "unpaired_electrons": 1, "carriers": "some spread over the cell", "bonds_of_the_added_C": "O at 1.27, O at 1.28, O at 1.29 Å", "shortest_new_or_shortened_unbridged_contacts_between_the_films_cations": ["In30–Zn92 at 2.60 Å"], "atoms_with_most_spin": [{"atom": "In30", "spin": 0.04, "from_the_added_atom_angstrom": 3.7, "bonds": "O at 2.09, O at 2.26, O at 2.28, O at 2.42, Zn at 2.60 Å"}], "other_minima": [{"uncorrected_energy_over_this_in_hse06_ev": 0.45, "unpaired_electrons": 1, "carriers": "some trapped elsewhere in the film"}], "unpaired_electrons_tried_in_either_method": [1], "starts": {"HSE06": 2, "r²SCAN": 23}, "largest_force_ev_per_angstrom": 0.026, "relaxed_positions_of_atoms_that_moved_over_0.15_angstrom": {"Ga1": [0.13, 7.67, 0.54], "Ga6": [9.42, 9.46, 11.34], "Ga9": [9.55, 0.46, 6.49], "Ga10": [1.69, 3.45, 3.51], "In21": [10.67, 4.16, 1.03], "In23": [0.24, 10.36, 8.74], "In30": [10.64, 2.44, 8.72], "O34": [0.78, 0.82, 2.5], "O35": [2.76, 0.22, 8.19], "O39": [2.83, 8.75, 9.7], "O42": [2.66, 4.95, 2.89], "O48": [3.16, 7.88, 4.18], "O50": [-0.02, 3.37, 2.89], "O53": [-0.19, 6.33, 2.01], "O54": [9.51, 4.06, 9.86], "O58": [9.79, 1.58, 4.97], "O62": [3.77, 2.99, 0.16], "O67": [0.15, 0.99, 7.3], "O69": [9.41, 9.94, 2.46], "O71": [10.65, 1.01, 0.65], "O77": [-0.13, 9.53, 10.6], "O79": [1.52, 1.0, 11.15], "O89": [1.32, 4.27, 0.3], "Zn91": [9.78, 5.51, 3.59], "Zn92": [1.9, 3.02, 9.65], "Zn95": [3.02, 4.77, 0.93], "Zn100": [1.35, 10.04, 3.51], "Zn101": [7.97, 1.1, 0.92], "Zn102": [10.19, 1.28, 3.06], "C105": [0.62, 1.04, 1.23]}}]}